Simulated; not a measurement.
{"material": "amorphous SiO₂/largely crystalline HfO₂ with an oxide layer of 75% Ga and 25% Te", "family": "dipole layers between amorphous silica and largely crystalline hafnia", "design": {"dopant": "Te", "codopant": "Ga", "share": 75}, "added_cations_1e14_per_cm2": {"Ga": 5.44, "Te": 1.81}, "method": "Learned potentials made this structure. NEP89 quenched the two films, and PET-MAD relaxed them, and then, with every mass set to 25 u, melted the middle of the stack at 5000 K, held it at 3200 K for 4.5 ps, cooled it to 1400 K in 9 ps and then to 100 K, and relaxed it. r²SCAN at 500 eV (PAW, Γ point, dipole correction) then relaxed it for up to 12 steps, towards 0.12 eV/Å. Atoms tagged 0 stayed where the potentials put them, and those tagged 2 moved as one body. The undoped stacks' and crystalline oxides' values were calculated beforehand in the DFT code, with the same PAW files. A threshold shift is the vacuum step of a blank, which is the same stack with a layer of HfO₂, less this stack's.", "check_against_measurements": "This method missed its check: for six elements, differences between mean shifts were 0.32 V off, where 0.25 was allowed and predicting no change gives 0.44. That supports a large change's direction, and not its size. The other quantities are unchecked. No measured shift was compared for Ga. No measured shift was compared for Te.", "limits": "There is no silicon channel, gate metal or fixed charge, and the layer was put at the interface by hand. The potentials have no explicit long-range electrostatics. PET-MAD's energies favour large dipoles more than r²SCAN's do, so it probably exaggerates differences between layers. The slab's free faces can set its gap. The melt's height is fixed by an assumed volume for each oxide, which the added thickness mostly repeats.", "note": "This is one small glass. Its step scatters from glass to glass by 0.6 to 1.2 V, depending on the layer, so only the mean of many is a prediction. A state's shares are as the DFT code divides it among the atoms, and another division would give other shares.", "zero_of_the_shifts": "The blank only adds HfO₂ to HfO₂, which should shift nothing, yet its vacuum step lies 0.26 ± 0.05 V from that of the stack with no layer, for an unknown cause. So the zero of these shifts is unsure by about that much, and those from the blank were mostly more negative than the measured ones. This layer's mean shift is negative from the blank and positive from the stack with no layer, so the calculation doesn't show which way it moves a threshold.", "threshold_shift_of_all_cells_V": {"mean": -0.071, "standard_error": 0.067, "cells": 128, "mean_from_the_stack_with_no_layer": 0.193}, "r2SCAN": {"vacuum_step_hafnia_less_silica_eV": -2.314, "slab_gap_eV": 3.741, "highest_filled_state_shares": {"Si": 0.0, "O": 0.94, "Hf": 0.01, "Te": 0.01, "Ga": 0.04}, "lowest_empty_state_shares": {"Si": 0.0, "O": 0.41, "Hf": 0.23, "Te": 0.27, "Ga": 0.09}, "threshold_shift_V": 0.806, "largest_force_left_eV_per_angstrom": 0.093, "dopants": {"Ga": {"effective_coordination_number": 4.01, "oxygen_bond_angstrom": 1.867, "share_of_its_oxygens_on_Si": 0.27, "share_of_its_oxygens_on_Hf": 0.64}, "Te": {"effective_coordination_number": 3.23, "oxygen_bond_angstrom": 1.91, "share_of_its_oxygens_on_Si": 0.14, "share_of_its_oxygens_on_Hf": 0.71}}, "Si_O_Si_bridges": 43, "oxygens_on_one_Si": 10, "O_O_bonds": 0}, "structure_from_the_learned_potentials": {"cell_angstrom": [10.5, 10.5, 29.0], "elements": "Si O O O O O O Si O Si O O Si O Si Si O O O O O O O Si O Si Si Si O Si O O Si O Si O O O Si Si O O O O O O Si Si O O O O O O Si Si O O O O O Si Si O O O O Si O Si O Si O Hf Hf O Hf Hf Hf O O Hf Hf O O Hf Hf O Hf O O O O O O O Hf O Hf Hf O O O Hf O O O O O O Hf O O Hf O O O Hf O O O Hf O O O Hf O Hf O O O O O O O Hf Hf O Hf Hf O O O O O Te O O O O Ga Ga Ga Ga O Te O O O O O Ga Ga O O", "tags": "000101010101000101100110101010011100000101101001111000110010110010111110122221212221221211212122211112212211221111111222222112211121212112212111111111111111111111111", "positions_angstrom": [[4.192, 7.309, 6.329], [10.113, 2.678, 7.005], [5.676, 0.878, 5.207], [5.675, 3.331, 11.945], [7.445, 2.252, 6.712], [3.66, 10.382, 11.531], [2.158, 2.069, 6.484], [4.074, 0.691, 12.877], [2.629, 6.923, 6.102], [0.431, 2.509, 11.97], [1.363, 6.406, 8.43], [2.474, 8.318, 10.122], [7.486, 5.762, 8.663], [6.693, 7.176, 8.55], [5.198, 10.013, 6.026], [8.707, 1.338, 10.502], [8.448, 8.192, 6.462], [7.696, 5.387, 10.205], [8.346, 7.879, 11.036], [10.499, 6.681, 6.062], [5.989, 3.708, 5.339], [3.588, 3.133, 10.401], [10.473, 8.321, 9.57], [3.377, 1.341, 7.279], [9.512, 2.531, 11.226], [1.363, 6.176, 6.802], [8.003, 3.561, 15.019], [5.959, 2.256, 6.089], [5.663, 0.957, 13.131], [1.162, 3.162, 7.165], [6.44, 9.789, 7.047], [9.18, 5.706, 12.297], [1.224, 7.321, 9.789], [9.367, 10.389, 10.902], [8.837, 1.728, 7.31], [5.156, 6.067, 5.97], [8.263, 9.516, 8.866], [6.666, 4.734, 7.709], [5.213, 7.354, 9.167], [0.31, 5.606, 12.364], [4.788, 8.552, 5.423], [3.45, 2.202, 12.825], [4.758, 6.139, 10.101], [4.737, 2.256, 7.189], [7.278, 1.427, 11.238], [1.644, 3.34, 8.721], [6.424, 5.077, 6.115], [6.599, 2.143, 12.507], [9.305, 7.653, 14.95], [0.426, 1.79, 13.412], [7.524, 2.805, 13.67], [8.926, 6.031, 7.98], [8.643, 1.626, 8.917], [3.774, 10.405, 6.695], [4.057, 3.45, 11.922], [7.914, 6.363, 11.515], [4.245, 7.67, 7.927], [7.83, 5.786, 5.615], [5.092, 8.702, 10.111], [1.404, 4.589, 6.479], [3.723, 4.904, 12.501], [9.111, 8.976, 10.122], [8.938, 6.659, 6.469], [8.978, 0.225, 6.697], [6.29, 9.42, 18.25], [2.813, 1.052, 8.776], [0.966, 6.41, 11.114], [2.377, 2.308, 9.735], [1.418, 1.779, 10.911], [3.735, 8.859, 10.977], [6.579, 6.417, 12.402], [8.029, 9.513, 7.255], [9.606, 3.914, 14.87], [9.642, 1.428, 23.366], [4.394, 9.261, 22.265], [0.895, 7.822, 23.79], [6.143, 1.426, 23.367], [0.934, 3.018, 18.264], [9.642, 6.677, 23.365], [4.469, 9.505, 20.013], [2.644, 8.145, 21.973], [7.892, 9.264, 22.268], [2.643, 6.674, 23.362], [4.252, 1.468, 20.215], [0.889, 5.382, 23.732], [0.893, 4.011, 22.264], [0.854, 8.06, 18.214], [7.888, 5.384, 23.739], [2.664, 0.209, 19.668], [1.237, 8.832, 13.517], [7.894, 2.576, 23.792], [7.873, 9.561, 20.232], [6.143, 2.897, 21.977], [9.51, 9.164, 18.261], [7.894, 7.826, 23.793], [4.392, 7.822, 23.791], [7.891, 4.014, 22.267], [0.677, 6.072, 13.867], [0.974, 2.794, 15.048], [6.086, 0.406, 19.697], [6.363, 4.508, 18.03], [2.643, 2.894, 21.972], [4.391, 2.573, 23.791], [4.429, 8.282, 18.177], [7.888, 0.135, 23.741], [9.631, 0.175, 21.782], [4.164, 9.535, 16.559], [0.895, 6.72, 19.77], [0.895, 2.573, 23.79], [2.638, 0.17, 21.78], [2.696, 5.586, 19.61], [5.841, 6.908, 17.575], [2.68, 6.665, 17.782], [10.047, 5.832, 15.522], [4.408, 4.646, 16.006], [3.247, 1.306, 17.898], [0.841, 1.397, 19.415], [0.893, 9.261, 22.264], [9.641, 8.149, 21.977], [6.138, 0.174, 21.781], [0.889, 0.132, 23.734], [4.393, 4.012, 22.264], [2.639, 5.42, 21.78], [7.951, 6.794, 19.421], [8.153, 1.398, 19.348], [6.143, 6.674, 23.366], [6.137, 5.423, 21.779], [6.136, 5.704, 19.613], [0.849, 9.464, 20.158], [2.767, 3.895, 18.377], [4.393, 0.131, 23.736], [5.88, 1.993, 18.4], [6.144, 8.147, 21.978], [4.387, 6.81, 19.76], [9.63, 5.424, 21.78], [7.702, 3.026, 18.246], [9.679, 0.123, 19.724], [9.642, 2.898, 21.977], [2.643, 1.425, 23.364], [9.679, 5.506, 19.538], [4.392, 5.38, 23.735], [1.352, 4.674, 16.0], [7.865, 4.303, 20.101], [0.853, 4.234, 20.073], [0.269, 2.042, 16.669], [4.101, 0.854, 16.126], [2.603, 1.752, 15.407], [7.516, 5.107, 15.41], [3.481, 7.134, 15.095], [7.739, 2.634, 16.301], [2.999, 8.411, 13.995], [7.807, 8.455, 18.675], [4.826, 6.237, 11.944], [2.952, 5.722, 16.08], [10.134, 6.445, 17.516], [10.406, 9.185, 14.795], [3.649, 10.242, 14.138], [2.548, 9.135, 18.441], [4.52, 4.294, 20.106], [0.841, 4.06, 12.256], [3.868, 7.901, 12.337], [5.954, 5.44, 16.411], [4.26, 2.809, 18.914], [0.989, 8.7, 16.247], [9.608, 3.942, 18.198]]}, "structure_after_r2SCAN": {"cell_angstrom": [10.5, 10.5, 29.0], "elements": "Si O O O O O O Si O Si O O Si O Si Si O O O O O O O Si O Si Si Si O Si O O Si O Si O O O Si Si O O O O O O Si Si O O O O O O Si Si O O O O O Si Si O O O O Si O Si O Si O Hf Hf O Hf Hf Hf O O Hf Hf O O Hf Hf O Hf O O O O O O O Hf O Hf Hf O O O Hf O O O O O O Hf O O Hf O O O Hf O O O Hf O O O Hf O Hf O O O O O O O Hf Hf O Hf Hf O O O O O Te O O O O Ga Ga Ga Ga O Te O O O O O Ga Ga O O", "tags": "000101010101000101100110101010011100000101101001111000110010110010111110122221212221221211212122211112212211221111111222222112211121212112212111111111111111111111111", "positions_angstrom": [[4.192, 7.309, 6.329], [10.113, 2.678, 7.005], [5.676, 0.878, 5.207], [5.673, 3.283, 11.962], [7.445, 2.252, 6.712], [3.611, 10.339, 11.528], [2.158, 2.069, 6.484], [4.04, 0.652, 12.854], [2.629, 6.923, 6.102], [0.434, 2.397, 11.931], [1.363, 6.406, 8.43], [2.465, 8.274, 10.143], [7.486, 5.762, 8.663], [6.693, 7.176, 8.55], [5.198, 10.013, 6.026], [8.684, 1.283, 10.486], [8.448, 8.192, 6.462], [7.7, 5.357, 10.198], [8.33, 7.836, 11.042], [10.499, 6.681, 6.062], [5.989, 3.708, 5.339], [3.592, 3.111, 10.394], [10.46, 8.281, 9.604], [3.377, 1.341, 7.279], [9.48, 2.452, 11.266], [1.363, 6.176, 6.802], [8.239, 3.334, 14.906], [5.959, 2.256, 6.089], [5.632, 0.91, 13.104], [1.162, 3.162, 7.165], [6.44, 9.789, 7.047], [9.218, 5.641, 12.274], [1.217, 7.288, 9.792], [9.341, 10.344, 10.913], [8.837, 1.728, 7.31], [5.156, 6.067, 5.97], [8.263, 9.516, 8.866], [6.666, 4.734, 7.709], [5.213, 7.354, 9.167], [0.348, 5.507, 12.312], [4.788, 8.552, 5.423], [3.417, 2.167, 12.792], [4.782, 6.133, 10.106], [4.737, 2.256, 7.189], [7.226, 1.359, 11.17], [1.644, 3.34, 8.721], [6.424, 5.077, 6.115], [6.594, 2.068, 12.46], [9.421, 7.486, 15.007], [0.545, 1.591, 13.323], [7.597, 2.666, 13.587], [8.926, 6.031, 7.98], [8.643, 1.626, 8.917], [3.774, 10.405, 6.695], [4.059, 3.421, 11.909], [7.935, 6.31, 11.517], [4.245, 7.67, 7.927], [7.83, 5.786, 5.615], [5.086, 8.7, 10.109], [1.404, 4.589, 6.479], [3.732, 4.873, 12.492], [9.089, 8.938, 10.123], [8.938, 6.659, 6.469], [8.978, 0.225, 6.697], [6.575, 9.157, 18.077], [2.813, 1.052, 8.776], [0.998, 6.302, 11.067], [2.378, 2.303, 9.714], [1.4, 1.72, 10.838], [3.73, 8.817, 10.977], [6.613, 6.337, 12.43], [8.029, 9.513, 7.255], [9.825, 3.683, 14.718], [9.914, 1.119, 23.189], [4.666, 8.953, 22.088], [1.167, 7.514, 23.612], [6.414, 1.118, 23.189], [1.218, 2.71, 18.07], [9.914, 6.369, 23.188], [4.749, 9.214, 19.828], [2.916, 7.836, 21.795], [8.163, 8.956, 22.091], [2.915, 6.365, 23.185], [4.518, 1.169, 20.061], [1.161, 5.073, 23.554], [1.165, 3.702, 22.086], [1.123, 7.78, 18.121], [8.159, 5.075, 23.561], [2.924, -0.076, 19.494], [1.285, 8.726, 13.506], [8.166, 2.268, 23.615], [8.138, 9.248, 20.061], [6.415, 2.588, 21.799], [9.756, 8.878, 18.095], [8.166, 7.517, 23.615], [4.664, 7.514, 23.614], [8.163, 3.705, 22.089], [0.755, 5.981, 13.803], [1.242, 2.629, 14.865], [6.36, 0.12, 19.527], [6.59, 4.229, 17.865], [2.915, 2.586, 21.794], [4.662, 2.264, 23.613], [4.709, 8.037, 17.983], [8.16, -0.174, 23.563], [9.903, -0.134, 21.604], [4.433, 9.34, 16.432], [1.158, 6.421, 19.654], [1.167, 2.264, 23.613], [2.91, -0.139, 21.603], [2.957, 5.295, 19.434], [6.162, 6.675, 17.431], [2.881, 6.38, 17.636], [10.173, 5.611, 15.438], [4.656, 4.504, 15.781], [3.462, 1.029, 17.758], [1.083, 1.092, 19.223], [1.165, 8.952, 22.087], [9.913, 7.84, 21.8], [6.41, -0.135, 21.603], [1.161, -0.177, 23.556], [4.664, 3.703, 22.086], [2.911, 5.111, 21.602], [8.212, 6.504, 19.295], [8.39, 1.106, 19.196], [6.415, 6.366, 23.188], [6.409, 5.114, 21.602], [6.398, 5.426, 19.453], [1.092, 9.159, 19.976], [3.044, 3.615, 18.197], [4.665, -0.177, 23.559], [6.127, 1.71, 18.234], [6.416, 7.839, 21.8], [4.652, 6.512, 19.56], [9.902, 5.115, 21.602], [7.949, 2.75, 18.105], [9.926, -0.164, 19.545], [9.914, 2.59, 21.8], [2.915, 1.116, 23.186], [9.95, 5.203, 19.369], [4.664, 5.072, 23.558], [1.549, 4.491, 15.837], [8.122, 3.999, 19.926], [1.132, 3.926, 19.894], [0.558, 1.784, 16.454], [4.351, 0.663, 15.987], [2.954, 1.781, 15.356], [7.822, 4.892, 15.358], [3.654, 7.022, 15.033], [8.006, 2.37, 16.164], [3.036, 8.295, 13.988], [8.063, 8.144, 18.49], [4.861, 6.199, 11.942], [3.155, 5.522, 15.901], [10.347, 6.171, 17.437], [10.504, 9.018, 14.842], [3.661, 10.174, 14.13], [2.826, 8.836, 18.305], [4.791, 3.993, 19.948], [0.855, 3.943, 12.252], [3.907, 7.859, 12.329], [6.205, 5.22, 16.272], [4.515, 2.52, 18.765], [1.214, 8.474, 16.156], [9.877, 3.624, 18.045]]}, "run_times": ["melt and quench of 2 cells with the learned potential PET-MAD, 64 runs (165 atoms): 2,039 to 6,008 s each on 4 vCPUs (AMD EPYC, Intel Xeon).", "r²SCAN relaxation, 128 runs (165 atoms): 120 to 684 s each on 16 vCPUs (AMD EPYC, Intel Xeon).", "HSE06 single point, 4 runs (165 atoms): 611 to 783 s each on 16 vCPUs (AMD EPYC)."]}